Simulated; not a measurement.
{"formula": "Pd2Zn5", "space_group": "C2/c", "property": "relaxed structure and formation energy", "method": {"name": "r²SCAN", "program": "dft", "known_error": "On alloys and other crystals with few anions or none in our tests, it missed measured formation enthalpies by 0.05 eV per atom and volumes by 1.5% on average. Its competing phases and elements may have used any of our builds. Put on one zero, their energies agreed within 0.13 meV per atom in nine of ten, but about one magnetic run in fifty ended in another state."}, "notes": ["A learned potential took the relaxation's first steps, and DFT finished it. No distortion of lower symmetry was looked for, except any that an order of spins or orbitals brings, so the crystal may be unstable against one.", "The hull is built from a list of measured and predicted phases of these elements, in the same method. Most of those were relaxed by a learned potential and then loosely by DFT, which in a few left the potential's cell as it was.", "In our tests the cohesive energies of 22 transition metals missed by 0.4 eV per atom on average, and a compound carries its elements' errors in proportion.", "The states at the Fermi level are averaged over about 0.1 eV.", "A label such as Zn1 counts that element's sites, in the structure's order.", "The formation energy is relative to fcc Pd (ferromagnetic in r²SCAN, unlike the real metal; the moments lower that metal by about 10 meV per Pd atom) and hcp Zn."], "values": {"formation_energy_eV_per_atom": -0.375, "energy_above_hull_meV_per_atom": 33, "cohesive_energy_eV_per_atom": 2.6, "band_gap_eV": 0.0, "states_at_fermi_level_per_eV_per_atom": 0.28, "unenhanced_sommerfeld_coefficient_mJ_per_K2_per_mol_of_atoms": 0.67, "density_g_per_cm3": 9.12, "volume_Å3_per_atom": 14.03, "magnetic_order": "none", "dimensions_of_bonding": 3, "is_polar": false, "nearest_neighbours_Å": {"Pd–Zn": 2.6}, "neighbours": {"Pd": "10 Zn at 2.60 to 2.77 Å and 2 Pd at 2.88 Å [anticuboctahedron]", "Zn1": "6 Pd (2 at 2.67, 2 at 2.70 and 2 at 2.77 Å) and 6 Zn (2 at 2.69, 2 at 2.72 and 2 at 2.74 Å) [anticuboctahedron]", "Zn2": "4 Pd at 2.60 to 2.72 Å and 8 Zn at 2.65 to 2.90 Å [anticuboctahedron]", "Zn3": "3 Pd (1 at 2.63, 1 at 2.65 and 1 at 2.66 Å) and 9 Zn at 2.65 to 2.79 Å [anticuboctahedron]"}, "lowest_mixture_of_other_formulas": [{"formula": "PdZn3", "space_group": "I4/mmm", "share_of_atoms": 0.857, "formation_energy_eV_per_atom": -0.376, "structure_is_from": "the Materials Project"}, {"formula": "PdZn", "space_group": "P4/mmm", "share_of_atoms": 0.143, "formation_energy_eV_per_atom": -0.596, "structure_is_from": "the Materials Project"}], "energy_above_that_mixture_meV_per_atom": 33}, "structure": {"cell": {"a": 12.209, "b": 4.647, "c": 6.942, "beta": 94.02}, "sites": [["Pd", "8f", 0.0798, 0.1776, 0.1069], ["Zn", "4e", 0, 0.6867, 0.25], ["Zn", "8f", 0.1354, 0.3252, 0.4615], ["Zn", "8f", 0.2152, 0.1574, 0.8243]], "relaxed_in": "r²SCAN", "before_relaxation": {"source": "a calculated one from the Alexandria database", "space_group": "C2/c", "cell": {"a": 12.291, "b": 4.767, "c": 7.007, "beta": 94.01}, "sites": [["Pd", "8f", 0.0799, 0.1766, 0.1057], ["Zn", "4e", 0, 0.6869, 0.25], ["Zn", "8f", 0.1346, 0.3277, 0.4607], ["Zn", "8f", 0.2156, 0.1511, 0.8237]]}}, "notes_on_the_results": {"notes": ["Learned potentials relaxed some other structures of this formula and put them higher, and DFT didn't calculate them, so one may still be lower. The nearest are in space groups P4/mbm and P6_3/mmc, and are estimated to lie about 40 and 55 meV per atom higher.", "The relaxed crystal is itself among the listed phases, one from Alexandria.", "No lower state came from starting with parallel spins."]}, "run_times": {"relaxation_and_ground_state": ["The learned potential PET-MAD, first guess at the structure, which DFT may not use (14 atoms): 13 s on 4 vCPUs (AMD EPYC).", "r²SCAN single point, 2 runs (14 atoms): 16 s (192 k-points, light settings) and 21 s (50 k-points, spin-polarised) on 4 vCPUs (AMD EPYC).", "r²SCAN single point, 3 runs (14 atoms): from 11 s (192 k-points, spin-polarised, light settings) to 18 s (480 k-points) on 16 vCPUs (AMD EPYC), summing to 41 s.", "r²SCAN relaxation, 2 runs (14 atoms): 18 s (225 k-points, 5 steps) and 24 s (480 k-points, 4 steps) on 16 vCPUs (AMD EPYC).", "r²SCAN single point with band energies (14 atoms, 240 k-points, bands at 315 k-points): 26 s on 16 vCPUs (AMD EPYC).", "Together these used 32 vCPU-minutes."]}}